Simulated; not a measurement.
{"property": "binding of a point defect to a dislocation", "host": "Si", "host_structure": "diamond-cubic", "dislocation": "Lomer edge dislocation", "burgers_vector": "1/2⟨110⟩, 3.85 Å long", "line": "⟨110⟩", "glide_plane": "{001}", "form": "5/7 ring (rings as seen along the line)", "defect": "interstitial Ru", "series": ["Interstitials at the Lomer edge dislocation in Si, by defect", "Interstitial Ru at the dislocations of Si, by dislocation", "Interstitial Ru at the Lomer edge dislocation in diamond-cubic elements, by host"], "definition": "The defect's energy in the perfect crystal less that at its best place found at the core, each over the same cell without it, so that a positive value means attraction. The defect is defined by the atoms added and removed, and may take any shape. The main value has the Fermi level at the middle of each method's own gap, and on each side the charge that HSE06 makes stable there, among those found. The cores' own bands keep their filling.", "cell": "A periodic cell of 560 atoms, 15.4 Å long along the line, has two straight dislocations of opposite sign. Each lies 19 Å from the nearest other, and the cell was strained to cancel its mean stress, except along the line. One dislocation takes the defect.", "method": "Plane-wave PAW DFT in our DFT code, at 0 K, with no vibrations or spin–orbit coupling. Every run has a cutoff of 330 eV (the middle of its fade, and below the program's default for many elements) and Gaussian smearing of 0.01 eV. r²SCAN relaxed the structures, at its own lattice. The values in HSE06 and a dielectric-dependent r²SCAN hybrid (8.5% exact exchange, which is 1/ε∞ in r²SCAN) are single points on those. Each supercell's energy follows our DFT code's search for lower electronic states, magnetic ones included. The reference is a perfect supercell of 576 atoms with the same length along the line. Forces are under 0.02 eV/Å, at the k-point (¼, ¼, ¼). Charged cells have Kumagai and Oba's correction, with r²SCAN's static permittivity (a mean of 11.7), and the two cells are aligned by the potential at the atoms farthest from the cores. A charge counts only where our own test finds its carriers bound to the defect, and not spread through the cell or along a core. A carrier that only a hybrid's own relaxation would trap is missed.", "search": "At the core the learned potential PET-MAD made 96 relaxations, from unlike hollows and other places and from random leaps. At each charge of the main search another learned potential relaxed 76 starts. In 224 more in all, the interstitial had changed places with a near atom. DFT relaxed 22 structures: the lowest of those, and at other charges its own lowest. The perfect crystal was searched likewise, with 5 in DFT.", "known_errors": "This kind of calculation missed its small check against measurements. In Si, r²SCAN binds neutral O 44% and neutral B 90% more strongly than measured, and neutral Au 53% more weakly, though measurements average over sites. A weaker check of sites, mostly against images of nitride alloys, passed with 9 of 10: in eight cases in GaN, AlN and diamond (four from one experiment) r²SCAN puts the solute on the observed side of the core, as its size alone would, and in GaN it picks the dislocation that gathers more Al, but not the one that gathers more Mg. Binding energies in other hosts, and the charge levels, are unchecked. In 15 repeats, a cell with 1.8 times the atoms changed r²SCAN's binding by 0.025 eV (3%) on average, and by up to 0.08 eV (20%) for a charged dopant in GaAs. In 5, a longer line changed it by 0.016 eV (1%) on average. In 29 random cases, two searches from different seeds, one twice as wide and neither with exchanges of atoms, gave main values within 0.05 eV in 25. For a vacancy and an interstitial in SiC they differed by 0.6 and 0.7 eV (19 and 66%). In 6 cases the energy at some charge differed by over 0.1 eV, so the other charges and the levels are less sure. On 67 bindings in 14 semiconductors, r²SCAN in VASP differed by 0.024 eV (2%) on average, and at most by 0.18 eV (43%), for Cu in InP. That leaves out five in which VASP ended in another spin state, and those in which it gave no value. In 58 tests of r²SCAN, PBEsol and RPBE on small cells, these settings gave forces within 0.5% of those at 600 eV with the default cores.", "doubts": ["Some of these results are doubtful; see the notes after them."], "charge": {"at_the_core": 0, "in_the_perfect_crystal": 0}, "binding_energy_eV": {"r²SCAN": 0.43, "HSE06": 0.41, "dielectric-dependent r²SCAN hybrid": 0.37}, "by_charge": {"+2": {"r²SCAN at the core": "10 Si at 2.38–2.69 Å, 0.0 μB, but not stable while the clean core is neutral, so the core itself may hold these carriers", "r²SCAN in the perfect crystal": "not calculated"}, "+1": {"r²SCAN at the core": "10 Si at 2.38–2.66 Å, 1.0 μB, but not stable while the clean core is neutral, so the core itself may hold these carriers", "r²SCAN in the perfect crystal": "10 Si at 2.45–2.74 Å, 1.0 μB"}, "0": {"r²SCAN at the core": "9 Si at 2.28–2.62 Å, 0.0 μB", "r²SCAN in the perfect crystal": "10 Si at 2.44–2.72 Å, 2.0 μB"}, "−1": {"r²SCAN at the core": "7 Si at 2.43–2.56 Å, 1.0 μB", "r²SCAN in the perfect crystal": "10 Si at 2.45–2.71 Å, 1.0 μB", "binding_eV": {"r²SCAN": 0.88, "HSE06": 0.93}}, "−2": {"r²SCAN at the core": "7 Si at 2.38–2.62 Å, 0.0 μB", "r²SCAN in the perfect crystal": "10 Si at 2.45–2.69 Å, 0.0 μB, and metastable, as freeing carriers to a band gains 0.21 eV"}}, "charge_levels": {"about": "Transitions between the charges that count, in eV above the perfect crystal's valence edge, so with no shallow, hydrogen-like ones. HSE06 has only the charges that r²SCAN makes stable in or near its gap, at the core or in the crystal. The core's are given only within the window in which the clean core stays neutral, as judged by the clean array's bands and by opening a bond to trap two carriers.", "r²SCAN": {"crystal's_gap": 0.77, "in_the_perfect_crystal": {"0/−1": 0.77}, "window": [0.21, 0.54], "at_the_core": {"0/−1": 0.32}, "binding_eV_with_the_Fermi_level_at_the_window's_ends": [0.43, 0.65]}, "HSE06": {"crystal's_gap": 1.15, "in_the_perfect_crystal": {"+1/0": 0.12, "0/−1": 1.14}, "window": [0.23, 0.93], "at_the_core": {"0/−1": 0.61, "−1/−2": 0.87}, "binding_eV_with_the_Fermi_level_at_the_window's_ends": [0.41, 0.78]}}, "by_place": {"about": "r²SCAN's binding at each unlike place that it relaxed, with the charge 0 there and in the perfect crystal. ", "columns": ["x from the core's middle (Å)", "y", "the clean site's volume (% over the crystal's)", "nearest atoms", "binding (eV)"], "rows": [[-3.5, 2.6, -3.1, "9 Si at 2.28–2.62 Å, with 0 μB, for 2 in the crystal"], [4.8, -1.8, 4.0, "8 Si at 2.45–3.00 Å, with 0 μB, for 2 in the crystal", 0.39], [-1.0, -1.5, 11.7, "6 Si at 2.38–2.58 Å, with 0 μB, for 2 in the crystal", 0.33], [-2.0, -4.6, 9.8, "10 Si at 2.45–2.91 Å", 0.19], [-2.8, -0.6, 5.9, "5 Si at 2.30–2.49 Å, with 0 μB, for 2 in the crystal"], [-10.4, 1.8, 1.3, "7 Si at 2.36–2.59 Å, with 0 μB, for 2 in the crystal", 0.13], [-1.8, 3.8, -7.0, "10 Si at 2.38–2.66 Å", 0.1]]}, "structures_in_r²SCAN": {"about": "Of the main states. Atoms are given in Å from the guest, with z along the line, and at the core y normal to {001}. The crystal's nearest neighbours are 2.36 Å apart. An interstitial's clean site is the six nearest atoms of the clean cell. A Löwdin charge depends on its basis, and suits only a comparison of the two places.", "clean_core": {"period_ang": 3.85, "in_7.70_ang_of_line": {"rings_of_3_4_5_or_7_atoms": {"5": 4, "7": 4}, "atoms_without_their_four_usual_neighbours": {}}, "shortest_and_longest_bonds_ang": {"Si–Si": [2.27, 2.56]}, "least_and_greatest_bond_angle_deg": [96, 129]}, "at_the_core": {"ang_from_the_core's_middle": 4.3, "side": "the extra half-plane's (compressed)", "clean_site's_Voronoi_volume_percent_over_the_crystal's": -3.1, "electron's_potential_energy_at_the_clean_site_over_the_far_atoms'_eV": 0.13, "nearest_atoms": "9 Si at 2.28–2.62 Å", "host_atoms_that_moved_over_0.3_bonds": 0, "Lowdin_charge_e": 0.13, "moment_added_to_the_cell_muB": 0.0, "atoms": ["Ru 0.00 0.00 0.00", "Si -1.12 -1.99 0.01", "Si -0.15 1.31 2.02", "Si -0.16 1.31 -2.02", "Si -0.25 2.54 0.00", "Si -1.69 -0.42 -1.89", "Si -1.69 -0.43 1.89", "Si 1.74 -0.07 -1.93", "Si 1.74 -0.07 1.93", "Si 2.24 -1.35 0.00", "Si 0.96 -3.29 0.00", "Si 3.43 1.46 -1.91", "Si 3.43 1.46 1.91", "Si -3.65 0.96 -1.92", "Si -3.65 0.96 1.92"]}, "in_the_perfect_crystal": {"nearest_atoms": "10 Si at 2.44–2.72 Å", "host_atoms_that_moved_over_0.3_bonds": 0, "Lowdin_charge_e": 0.22, "moment_added_to_the_cell_muB": 2.0, "guest's_Hirshfeld_moment_muB": 0.96, "relaxation_volume_from_the_cell's_pressure_ang3": 2.2, "atoms": ["Ru 0.00 0.00 0.00", "Si 1.15 -0.81 -1.99", "Si -2.30 -0.81 0.00", "Si 0.00 2.44 0.00", "Si 1.15 -0.81 2.00", "Si -1.11 -1.57 -1.92", "Si 1.11 1.57 -1.92", "Si 2.22 -1.57 0.00", "Si -2.22 1.57 0.00", "Si -1.11 -1.57 1.93", "Si 1.11 1.57 1.93"]}}, "notes_on_the_results": {"doubts": ["So whatever happens over about 5 Å from a core may owe more to the cell than to a lone dislocation."]}, "run_times": ["r²SCAN relaxation of the host alone in the dipole's cell, with a search for lower electronic states, in our DFT code (560 atoms): 302 s on 32 vCPUs (AMD EPYC).", "a search of a defect's sites and shapes, with the learned potential PET-MAD, 2 runs (560 to 576 atoms): 326 to 463 s each on 16 vCPUs (AMD EPYC).", "r²SCAN relaxation of the defect in the dipole's cell, with a search for lower electronic states, in our DFT code, 22 runs (561 atoms): 531 to 4,550 s each on 32 vCPUs (AMD EPYC, Intel Xeon).", "relaxations with a learned potential, and not DFT, 18 runs (561 to 577 atoms): 5 to 22 s each on one shared H100.", "HSE06 single point of the defect in the dipole's cell, with a search for lower electronic states, in our DFT code, 3 runs (561 atoms): 57 to 65 s each on one H100.", "HSE06 single point of the host alone in the dipole's cell, with a search for lower electronic states, in our DFT code (560 atoms): 49 s on one H100.", "HSE06 single point of the defect in the dipole's cell, with a search for lower electronic states, in our DFT code, 2 runs (561 atoms): 52 to 55 s each on one H200.", "r²SCAN relaxation of carriers that the clean core traps, in the dipole's cell, with a search for lower electronic states, in our DFT code, 2 runs (560 atoms): 529 to 591 s each on 32 vCPUs (AMD EPYC).", "dielectric-dependent r²SCAN hybrid single point of the defect in the dipole's cell, with a search for lower electronic states, in our DFT code (561 atoms): 91 s on one H200.", "dielectric-dependent r²SCAN hybrid single point of the host alone in the dipole's cell, with a search for lower electronic states, in our DFT code (560 atoms): 56 s on one H200.", "r²SCAN relaxation of the host alone in the perfect supercell, with a search for lower electronic states, in our DFT code (576 atoms): 321 s on 32 vCPUs (AMD EPYC).", "r²SCAN relaxation of the defect in the perfect supercell, with a search for lower electronic states, in our DFT code, 5 runs (577 atoms): 922 to 3,209 s each on 32 vCPUs (AMD EPYC).", "HSE06 single point of the defect in the perfect supercell, with a search for lower electronic states, in our DFT code, 3 runs (577 atoms): 126 to 230 s each on one H200.", "HSE06 single point of the host alone in the perfect supercell, with a search for lower electronic states, in our DFT code (576 atoms): 47 s on one H100.", "HSE06 single point of the defect in the perfect supercell, with a search for lower electronic states, in our DFT code (577 atoms): 71 s on one H100.", "dielectric-dependent r²SCAN hybrid single point of the defect in the perfect supercell, with a search for lower electronic states, in our DFT code (577 atoms): 72 s on one H200.", "dielectric-dependent r²SCAN hybrid single point of the host alone in the perfect supercell, with a search for lower electronic states, in our DFT code (576 atoms): 56 s on one H200."]}